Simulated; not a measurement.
{"formula": "Sr2PdPt", "space_group": "P4/mmm", "property": "plasma frequency and Fermi velocity", "method": {"name": "r²SCAN", "program": "The DFT code and BoltzTraP2 26.3.1", "known_error": "In our tests on 28 metals, its plasma frequencies missed the measured ones by 13% in the median and were mostly too high, most of all in the magnets Fe and FeSn, at 1.7 and 2.6 times the measured."}, "notes": ["BoltzTraP2 interpolated the bands from 495 irreducible k-points. The sums over the Fermi surface are at 300 K, without spin–orbit coupling. The plasma frequency is Drude's, unscreened. All electrons are taken to have one mean free path λ, which isn't calculated. Correlations that make electrons heavier are left out."], "values": {"plasma_frequency_eV": 2.9, "rms_fermi_velocity_1e5_m_per_s": 5.69, "resistivity_times_mean_free_path_1e-16_ohm_m2": 38.0, "lowest_plasma_frequency_eV": 2.64, "highest_plasma_frequency_eV": 3.36, "resistivity_times_mean_free_path_along_best_axis_1e-16_ohm_m2": 34.6, "resistivity_times_mean_free_path_along_worst_axis_1e-16_ohm_m2": 39.9}, "structure": {"cell": {"a": 3.681, "c": 7.368}, "sites": [["Sr", "2g", 0, 0, 0.256], ["Pd", "1c", 0.5, 0.5, 0], ["Pt", "1d", 0.5, 0.5, 0.5]], "relaxed_in": "r²SCAN", "starting_structure": "a calculated one from the Alexandria database"}, "ground_state": {"method": "r²SCAN", "program": "dft", "energy_above_hull_meV_per_atom": 83, "magnetic_order": "none"}, "notes_on_the_results": {"notes": ["The plasma frequency is 2.64 eV in the ab plane and 3.36 along c, with a root mean square of 2.90. On their own k-mesh, these sums have 0.25 states per eV and atom at the Fermi level.", "The resistivity times λ is 39.9 × 10⁻¹⁶ Ω m² in the ab plane and 34.6 along c, with a harmonic mean of 38.0.", "The remaining notes are on the crystal's structure and ground state.", "Another structure of this formula, one from Alexandria in space group P2_1/m, lies 76 meV per atom below the crystal."]}, "run_times": {"this_property": ["r²SCAN single point with band energies, 5 runs (4 atoms, 432 k-points): from 18 s (bands at 90 k-points) to 26 s (bands at 320 k-points) on 4 vCPUs (Intel Xeon), summing to 1.8 min.", "BoltzTraP2, band interpolation and Boltzmann transport, 3 runs (4 atoms, 4 bands): from 8 s (90 irreducible k-points) to 12 s (495 irreducible k-points) on 4 vCPUs (AMD EPYC), summing to 30 s.", "Together these used 9.2 vCPU-minutes."]}}